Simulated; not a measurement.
{"formula": "TaSi2", "space_group": "P6_222", "property": "dilute substitutional solute", "of": {"solute": "Al"}, "method": {"name": "r²SCAN supercell, relaxed in a fixed cell and corrected for its strain", "program": "dft", "known_error": "In pure non-magnetic metals, plain r²SCAN missed 22 measured heats of solution by 0.13 eV on average and up to 0.5, 32 changes of volume by 0.6 Å³ and up to 3.8, with transition metals' the worst, and 18 bindings with a vacancy by 0.07 eV and up to 0.2, and all three heats at saturation were 0.3 to 0.7 eV too high; no compound was checked."}, "notes": ["One atom of Al took the place of one of Si or Ta in a supercell of 72 atoms that repeats every 9.6 Å, and the atoms were relaxed in the fixed cell. Each of two unlike sites was calculated.", "No site between the atoms was calculated. Each relaxation kept its starting symmetry, so a lower form with less would have been missed. Zero-point motion and the entropy of vibrations are left out.", "The values leave out spin–orbit coupling."], "structure": {"cell": {"a": 4.78, "c": 6.555}, "sites": [["Ta", "3c", 0.5, 0, 0], ["Si", "6i", 0.1583, 0.3166, 0]], "relaxed_in": "r²SCAN", "starting_structure": "a calculated one from the Materials Project"}, "values": {"replaces": "Si", "heat_of_solution_from_its_element_eV": -0.15, "chemical_potential_of_the_replaced_atom_for_that_heat_from_its_element_eV": -0.22, "heat_of_solution_at_saturation_eV": 0.03, "change_of_volume_Å3_per_solute_atom": 2.8, "strongest_binding_with_a_neighbouring_vacancy_that_is_not_rare_at_that_chemical_potential_eV": -0.14, "that_vacancy_is_of": "Si"}, "ground_state": {"method": "r²SCAN", "program": "dft", "energy_above_hull_meV_per_atom": 0, "magnetic_order": "none"}, "notes_on_the_results": {"notes": ["Its heat of solution on Si is −0.15 eV, counted from fcc Al (space group Fm-3m), so dissolving it gives off heat. That is for the growth of the host that favours the solute most, with a chemical potential, counted from the element at 0 K, of −0.22 eV for Si, in equilibrium with solid Ta₅Si₃ from the Materials Project. It would be 1.90 eV on Ta, in the growth that favours each. So those differences aren't site preferences. In a growth in which the host is poorest in Si, the Al prefers the site of Si to that of Ta by 2.49 eV. In a growth in which the host is poorest in Ta, the Al prefers the site of Si to that of Ta by 1.83 eV. At saturation the heat on Si is 0.03 eV, with chemical potentials, counted from the elements at 0 K, of −0.18 eV for Al and −0.22 eV for Si, in equilibrium with solid Ta₅Si₃ from the Materials Project and solid TaAl₃ from the Materials Project. The higher that is, the less dissolves.", "Relaxing moves the nearest atoms: 5 Si by 0.01 Å inwards on average; 5 Ta by 0.05 Å outwards on average. By the cell's stress and the host's bulk modulus, each atom of Al would swell the crystal by 2.8 Å³, or 19% of a mean atom's volume. No moment was put on the solute.", "Its binding energy with a vacancy of Si at 2.62 Å is −0.14 eV, so they repel. There the Al, which is on Si, moves 0.13 Å towards the empty site. With other neighbours it is 0.13 eV for Ta at 2.60 Å, 0.08 eV for Ta at 2.83 Å, 0.01 eV for Ta at 2.73 Å and −0.21 eV for Si at 2.55 Å, and no more for the rest. Each is counted from the solute and the vacancy in cells of their own, with every cell corrected for its strain. A lone vacancy takes 1.79 eV on Si and 2.57 eV on Ta, in the growth for which the heat of solution is given. A kind that takes over 0.3 eV more than the cheapest is rare, and its binding doesn't count."]}, "run_times": {"this_property": ["Choice of a supercell: 3 s on 16 vCPUs (AMD EPYC).", "r²SCAN single point, 3 runs (9 atoms, 1,440 k-points): 17 to 19 s each on 4 vCPUs (AMD EPYC), summing to 53 s.", "r²SCAN single point, 20 runs: from 59 s (71 atoms, 18 k-points, spin-polarised) to 6.3 min (71 atoms, 180 k-points) on 16 vCPUs (AMD EPYC), summing to 53 min.", "r²SCAN relaxation in a fixed cell, 20 runs (18 k-points): from 38 s (72 atoms, 4 steps) to 81 s (71 atoms, 7 steps) on 16 vCPUs (AMD EPYC), summing to 19 min.", "Together these used 19 vCPU-hours.", "Its runs, timed or not, include those on the perfect crystal, but not any shared ones behind its elements' energies and its competing phases."]}}